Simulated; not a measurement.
{"formula": "BeIn2Se4", "space_group": "I-42m", "property": "lattice thermal conductivity", "of": {"temperature_K": 600}, "method": {"name": "the phonons' Boltzmann equation with three-phonon, four-phonon and isotope scattering, and wave-like tunnelling between branches, on forces from r²SCAN+rVV10", "program": "The DFT code, phono3py 4.13 and FourPhonon 1.3, with our own scripts for the force constants", "known_error": "In our test of r²SCAN near 300 K on 44 crystals that are bonded in three dimensions, it lay typically 13% above single crystals' measured values and 50% above polycrystals', and one in ten was off by a factor of 2."}, "notes": ["The crystal is taken as perfectly ordered, and any mixing of its elements on one kind of site, as in a solid solution, would usually lower the conductivity, and greatly if their masses differ widely.", "The conductivity is a mean over directions, for the perfect lattice as it is at 0 K, whether or not that survives to this temperature.", "The force constants were fitted to the forces in 148 randomly displaced supercells, with Born charges found by perturbation theory with r²SCAN.", "The strongest bonds set the cubic forces' share, which says little of a loosely held atom.", "The carriers' medians are weighted by the heat that each mode carries, and that of the free path needn't be the product of the other two. These medians follow whichever modes still carry the heat, so more scattering can raise them.", "Branches are counted from the lowest at each wavevector.", "The phonons' mesh has 1,694 wavevectors, and a listed mode's share of the heat is that of all its equivalent wavevectors together. The modes nearest Γ also stand for the longer waves that the mesh misses, so their shares, and those of the lowest frequencies, depend on the mesh. The four-phonon rates are sampled at random, so the lifetime and share of a mode that is scattered mostly that way can be far off.", "Tunnelling between branches is in the conductivity, and is left out of the shares of the heat and of the medians.", "Wavevectors q are in the reciprocal axes of the conventional cell.", "The remaining notes are on the crystal's structure and ground state.", "The gap in r²SCAN+rVV10 is typically 20 to 30% too narrow, by our tests."], "values": {"conductivity_W_per_m_K": 3.2, "conductivity_by_axis_W_per_m_K": {"a": 3.0, "b": 3.0, "c": 3.5}, "isotopically_pure_conductivity_W_per_m_K": 3.2, "conductivity_in_100_nm_grains_W_per_m_K": 2.0, "conductivity_by_axis_within_one_100_nm_grain_W_per_m_K": {"a": 1.8, "b": 1.8, "c": 2.2}, "frequency_below_which_heat_is_carried_in_100_nm_grains_cm-1": {"50%": 42, "90%": 78}, "percent_of_heat_by_the_lowest_three_branches_in_100_nm_grains": 82, "lattice_thermal_diffusivity_mm2_per_s": 2.0, "isochoric_heat_capacity_MJ_per_m3_K": 1.58, "heat_carriers": {"median_free_path_nm": 48, "median_speed_km_per_s": 2.0, "median_lifetime_ps": 19, "percent_of_heat_capacity_that_carries_half_the_heat": 0.97}, "frequency_below_which_heat_is_carried_cm-1": {"50%": 35, "90%": 66}, "percent_of_heat_by_frequency_cm-1": {"0 to 20": 26, "20 to 30": 16, "30 to 40": 17, "40 to 50": 19, "50 to 60": 9, "60 to 70": 5, "70 to 80": 2, "80 to 90": 2, "over 90": 4}, "percent_of_heat_by_branch": {"1": 33, "2": 29, "3": 26, "4": 3, "5": 1, "6": 1, "7 to 21": 5}, "modes_that_carry_the_most_heat": [{"branch": 3, "at": "q = (1/11, 0, 0)", "equivalent_wavevectors": 4, "frequency_cm-1": 18, "speed_km_per_s": 3.4, "lifetime_ps": 84, "percent_of_heat": 3.5}, {"branch": 1, "at": "q = (1/11, 0, 0)", "equivalent_wavevectors": 4, "frequency_cm-1": 11, "speed_km_per_s": 2.1, "lifetime_ps": 200, "percent_of_heat": 3.1}, {"branch": 1, "at": "q = (1/11, 0, 1/7)", "equivalent_wavevectors": 8, "frequency_cm-1": 11, "speed_km_per_s": 1.6, "lifetime_ps": 180, "percent_of_heat": 2.7}, {"branch": 3, "at": "q = (1/11, 0, 1/7)", "equivalent_wavevectors": 8, "frequency_cm-1": 27, "speed_km_per_s": 3.8, "lifetime_ps": 32, "percent_of_heat": 2.6}, {"branch": 2, "at": "q = (1/11, 0, 0)", "equivalent_wavevectors": 4, "frequency_cm-1": 13, "speed_km_per_s": 2.4, "lifetime_ps": 120, "percent_of_heat": 2.5}, {"branch": 3, "at": "q = (0, 0, 1/7)", "equivalent_wavevectors": 2, "frequency_cm-1": 15, "speed_km_per_s": 3.4, "lifetime_ps": 140, "percent_of_heat": 2.3}, {"branch": 1, "at": "q = (1/11, 1/11, 1/7)", "equivalent_wavevectors": 8, "frequency_cm-1": 16, "speed_km_per_s": 2.2, "lifetime_ps": 93, "percent_of_heat": 2.3}, {"branch": 2, "at": "q = (1/11, 0, 1/7)", "equivalent_wavevectors": 8, "frequency_cm-1": 17, "speed_km_per_s": 2.5, "lifetime_ps": 50, "percent_of_heat": 1.8}], "heat_capacity_weighted_anharmonic_linewidth_percent_of_frequency": 2.9, "that_linewidth_without_four_phonon_scattering_percent": 1.7, "cubic_forces_at_classical_thermal_displacements_percent_of_harmonic": 26, "four_phonon_percent_of_heat_carrying_phonons_scattering": 17, "tunnelling_percent_of_conductivity": 3}, "structure": {"cell": {"a": 5.781, "c": 10.726}, "sites": [["Be", "2a", 0, 0, 0], ["In", "4d", 0, 0.5, 0.25], ["Se", "8i", 0.2413, 0.2413, 0.1011]], "relaxed_in": "r²SCAN+rVV10", "starting_structure": "a calculated one, made by putting other elements into a structure from the Materials Project or the Crystallography Open Database and relaxing it with the learned potential PET-OMat"}, "ground_state": {"method": "r²SCAN+rVV10", "program": "dft", "energy_above_hull_meV_per_atom": 0, "magnetic_order": "none"}, "notes_on_the_results": {"notes": ["The conductivity would be 22% higher without four-phonon scattering, and 1% lower in the relaxation-time approximation.", "Our own correction for the longest sound waves, which phono3py's mesh samples poorly, gives 11% of the conductivity.", "The grains' walls are taken to scatter every phonon. The conductivity in grains includes 0.10 W/(m K) of tunnelling, which was calculated again with the walls' scattering added to the modes' widths. The values by axis within one grain include tunnelling.", "Tunnelling isn't calculated again for the mean values without four-phonon scattering and with one isotope of each element, but is held at 0.10 W/(m K).", "By the fitted force constants, the lowest optical mode at Γ is 72 cm⁻¹, moving the atoms mostly perpendicular to c, with 69% of its kinetic energy on Se and 30% on In; and the lowest mode of the waves that double the cell, at q = (1/2, 1/2, 0), is 42 cm⁻¹, with 51% of its kinetic energy on Se and 47% on In. A mode can be low because its atoms are heavy, so these shares needn't show which atom is held most loosely.", "A separate calculation of its harmonic spectrum, by frozen waves, found no imaginary mode at its own wavevectors."]}, "run_times": {"this_property": ["Drawing of randomly displaced supercells: 2 s on 4 vCPUs (AMD EPYC).", "r²SCAN+rVV10 single point, 104 runs: from 8 s (35 atoms, 9 k-points) to 47 s (35 atoms, 12 k-points) on 16 vCPUs (Intel Xeon), summing to 24 min.", "r²SCAN+rVV10 single point, 48 runs: from 15 s (21 atoms, 9 k-points) to 36 s (28 atoms, 9 k-points) on 4 vCPUs, summing to 17 min.", "r²SCAN DFPT permittivity and Born charges with their ground state (7 atoms, 75 k-points, 7×7×7 k-mesh for the density and further k-points of its own for the field's response): 78 s on 4 vCPUs (Intel Xeon).", "phono3py and FourPhonon, phonon Boltzmann transport with three-phonon scattering and randomly sampled four-phonon processes, after a fit of force constants to given forces (7 atoms, 1,694 three-phonon q-points): 5.0 min on 16 vCPUs (Intel Xeon).", "Together these used 9.0 vCPU-hours."]}}